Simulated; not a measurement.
{"formula": "LaMg4Zn", "space_group": "P-62m", "property": "electric field gradients and quadrupole couplings", "method": {"name": "r²SCAN", "program": "dft", "known_error": "In our tests on 74 crystals, 83 quadrupole couplings of various elements lay typically 10% from the measured ones, and within 25% four times in five, though small ones can be far off."}, "notes": ["The gradients are for atoms at rest. Vzz is the tensor's principal value of largest size. A coupling is the size of eQVzz/h, for the isotope's tabulated quadrupole moment Q (Stone, IAEA, INDC(NDS)-0833, 2021). A site's number counts its element's sites in the structure's order."], "caution": "Some of these results are doubtful; see the notes after them.", "structure": {"cell": {"a": 10.342, "c": 4.647}, "sites": [["La", "3f", 0.4026, 0, 0], ["Mg", "3f", 0.7405, 0, 0], ["Mg", "3g", 0.1674, 0, 0.5], ["Mg", "6k", 0.1819, 0.7033, 0.5], ["Zn", "1a", 0, 0, 0], ["Zn", "2c", "1/3", "2/3", 0]], "relaxed_in": "r²SCAN", "starting_structure": "a guess, made by putting other elements into another crystal's structure, and relaxing or resizing it with learned potentials"}, "values": {"sites": {"La": {"Vzz_1e21_V_per_m2": -7.25, "asymmetry": 0.47, "Vzz_axis": "along c", "isotope": "139La", "quadrupole_coupling_size_MHz": 36.1, "highest_NQR_line_MHz": 7.56}, "Mg1": {"Vzz_1e21_V_per_m2": -0.43, "asymmetry": 0.26, "isotope": "25Mg", "quadrupole_coupling_size_MHz": 2.08, "highest_NQR_line_MHz": 0.615}, "Mg2": {"Vzz_1e21_V_per_m2": 0.8, "asymmetry": 0.81, "isotope": "25Mg", "quadrupole_coupling_size_MHz": 3.86, "highest_NQR_line_MHz": 1.05}, "Mg3": {"Vzz_1e21_V_per_m2": 0.59, "asymmetry": 0.42, "isotope": "25Mg", "quadrupole_coupling_size_MHz": 2.83, "highest_NQR_line_MHz": 0.822}, "Zn1": {"Vzz_1e21_V_per_m2": -1.95, "asymmetry": 0.0, "isotope": "67Zn", "quadrupole_coupling_size_MHz": 5.76, "highest_NQR_line_MHz": 1.73}, "Zn2": {"Vzz_1e21_V_per_m2": -4.68, "asymmetry": 0.0, "isotope": "67Zn", "quadrupole_coupling_size_MHz": 13.8, "highest_NQR_line_MHz": 4.14}}}, "ground_state": {"method": "r²SCAN", "program": "dft", "energy_above_hull_meV_per_atom": 2, "magnetic_order": "none"}, "notes_on_the_results": {"notes": ["At Mg1, Mg2, Mg3, Zn1 and Zn2, a coarser mesh of k-points may change the gradient by up to a quarter, or by 0.04 × 10²¹ V/m² where it is small.", "Where the asymmetry is near 1, Vzz's sign and axis say little.", "The remaining notes are on the crystal's structure and ground state.", "Learned potentials relaxed some other structures of this formula and put them higher, and DFT didn't calculate them, so one may still be lower."]}, "run_times": {"this_property": ["r²SCAN single point with electric field gradients, 2 runs (18 atoms): 18 s (275 k-points) and 27 s (504 k-points) on 16 vCPUs (AMD EPYC)."]}}